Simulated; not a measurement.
{"film": "hydrogenated amorphous silicon carbonitride (SiCN:H) with 21% H", "guest": "Os", "charge": "0", "method": "Plane-wave PAW DFT in our DFT code, at Γ, in fixed periodic cells with one added atom of the guest. Many starts were proposed by a learned potential, and r²SCAN found every structure here, with a cutoff of 330 eV, coarse grids and a held total spin. Energies are single points at those structures, with a free spin and the program's search for lower electronic states, in r²SCAN, r²SCAN+rVV10 and PBEsol at 570 eV, and in HSE06 and DD-PBE0 at 510 eV. (The cutoffs are smooth, and the program's warnings quote their upper ends, 10% higher.) Another method may prefer another site, spin or path than r²SCAN's. DD-PBE0 is PBE0 with 1/ε∞ of exact exchange, here 0.23. A full shell with a wide gap was tested for a magnetic state only in r²SCAN. There is no spin–orbit coupling, and no thermal or zero-point term. A cell's highest filled and lowest empty Kohn–Sham levels are given where they lie at the guest, shifted for its images, which can put them outside the gap.", "cells": "The film is modelled by 5 periodic cells, with no surface, which were chosen from 12 for a low energy and a wide gap. Each was built from chosen groups, with no dangling bond, by Wooten, Winer and Weaire's bond switching on our own rough springs, at a chosen 2.35 g/cm³, so its chemistry is assumed, and a deposited film has more defects. The learned potential PET-MAD-S 1.6 then relaxed each, with or without a brief anneal, and kept whichever of 60 or more local disturbances lowered it, and r²SCAN+rVV10 relaxed it to zero stress. This record uses 2 of them. Once relaxed, the first has one twofold N.", "check_against_measurements": "This film and charge haven't been checked. In the method's main check, which it missed, singly charged ions' barriers in SiO₂ and As₂Se₃ were about a quarter too low. Six looser comparisons were from 56% too low to 31% too high, and four disputed or doubtful measurements were missed by factors of 2 to 9.", "known_errors": "Cells' barriers scatter by a median 21% of their mean. A missed chain leaves a barrier too high, and a missed site too low. Searched twice as hard from another seed, 11 barriers under 2.8 eV moved by a mean of 7% (37% at worst). Higher ones are usually too high: 11 moved by a mean of 12% (39% at worst), mostly downwards. The RPA, at r²SCAN's structures, differed from 113 full shells' barriers by a mean of 4%, and VASP's r²SCAN from 14 barriers by 1%. In cells four times as large, 9 barriers at charge +1 moved by a mean of 1.4%, and 3 other saddles weren't found again. Real films have rarer and deeper traps, and other defects, than a few small cells do.", "film_alone": {"atoms_in_a_cell": {"Si": 46, "N": 32, "C": 26, "H": 28}, "density_g_per_cm3": 2.51, "r²SCAN_permittivity_at_Γ_as_a_median_of_three_cells": {"static": 7.48, "optical": 4.29}, "gap_at_Γ_eV": {"r²SCAN": 3.16, "r²SCAN+rVV10": 3.14, "PBEsol": 2.68, "HSE06": 3.91, "DD-PBE0": 4.5}, "flaws_summed_over_these_cells": {"N with 2 bonds": 1, "C with 5 bonds": 1, "Si with 5 bonds": 1, "N with 4 bonds": 1}}, "definitions": "A cell's barrier is the highest top on the lowest chain of hops found that takes the guest from its lowest site to a site at least 10 Å away, and counts from the lowest site. The search, in r²SCAN, pulled the guest from the low sites in many directions, ran elastic bands between some of them, converged the saddles that mattered, and relaxed to both sides of each. The other methods were run only at the first site and r²SCAN's one or two highest tops, so they can miss their own highest. It's that atom's own barrier, with no field and no other defect. The charge is the whole cell's, and the barrier has no correction for its images. The film's strain energy is that of its atoms as they stand, with the guest taken away, over the untouched film. Its lasting change compares the last site with the first, each emptied and relaxed. Two of the film's atoms count as bonded up to 0.33 Å over their covalent radii's sum, unless both are Si, Ge, B or P and they share two or more N, O or C neighbours. A bond is listed as broken or made only if their distance also changes by over 0.5 Å, and a metal's contacts with metals, Si or Ge aren't listed.", "this_charge's_mean_energy_over_the_stablest_at_mid-gap_eV": {"r²SCAN": 0.0, "HSE06": 0.0}, "mean_barrier_eV": {"r²SCAN+rVV10": 4.68, "PBEsol": 4.32, "HSE06": 4.75, "DD-PBE0": 4.76}, "methods_spread_percent_of_r²SCAN's": 9, "methods_agree_on_the_cells'_order": true, "rates": {"about": "log₁₀ of the rate a second of such a move, from each method's mean barrier, with an assumed prefactor of 10¹³ a second, no field, and the film and the charge unchanged. An error of 0.2 eV is 1.5 powers of ten at 400 °C.", "100 °C": {"r²SCAN": -50.1, "r²SCAN+rVV10": -50.2, "PBEsol": -45.3, "HSE06": -51.2, "DD-PBE0": -51.3, "r²SCAN's_slowest_and_fastest_cells": [-58.4, -41.8]}, "400 °C": {"r²SCAN": -22.0, "r²SCAN+rVV10": -22.0, "PBEsol": -19.3, "HSE06": -22.6, "DD-PBE0": -22.6, "r²SCAN's_slowest_and_fastest_cells": [-26.6, -17.4]}}, "by_cell": {"cell 1": {"search": "7 paths that a learned potential proposed, 607 pulls (252 of them drawing together atoms of the film that had lost a bond) and 23 bands met 464 sites and 43 converged saddles, in 35,005 force calls, of which the last 4,570 gained little or nothing.", "barrier_eV": {"r²SCAN+rVV10": 4.07, "PBEsol": 3.66, "HSE06": 4.17, "DD-PBE0": 4.16}, "r²SCAN": {"lowest_site": {"film's_bonds_changed": {"broken": {"Si–C": 2, "Si–N": 2, "Si–H": 2, "N–H": 1}, "made": {"Si–N": 4, "Si–C": 1, "Si–H": 1}}, "neighbours_Å": "H 1.58, H 1.58, N 2.05, C 2.24, Si 2.32, Si 2.50, N 2.62", "guest's_Bader_charge_e": 0.03, "cell's_moment_μB": 0, "highest_filled_level": {"over_the_film's_valence_edge_eV": 0.03, "share_on_the_guest": 0.48}, "lowest_empty_level": {"over_the_film's_valence_edge_eV": 2.16, "share_on_the_guest": 0.33}, "film's_strain_energy_eV": 2.76, "atoms_within_3.6_Å_of_the_guest_xyz": "H 0.12 1.38 0.76; H 1.32 -0.02 0.87; N -0.37 -1.77 0.97; C 1.00 1.44 -1.38; Si 1.41 -0.36 -1.80; Si -0.96 1.92 -1.28; N -1.96 0.51 -1.66; H -2.22 -0.10 1.89; N 0.38 -1.45 -2.66; Si -1.41 -0.93 -2.58; Si -1.84 -1.51 2.01; Si 1.05 -2.67 1.59; Si 2.02 2.82 -0.58; Si -1.12 -3.34 0.49"}, "highest_top": {"distance_from_the_lowest_site_Å": 5.9, "film's_bonds_changed_since_then": {"broken": {"Si–H": 1, "C–H": 1}, "made": {"Si–H": 1}}, "neighbours_Å": "H 1.56, H 1.56, H 1.58, C 2.06, H 2.29, Si 2.45, N 2.48, Si 2.52, C 2.62", "guest's_Bader_charge_e": 0.24, "cell's_moment_μB": 0, "highest_filled_level": {"over_the_film's_valence_edge_eV": 0.47, "share_on_the_guest": 0.3}, "lowest_empty_level": {"over_the_film's_valence_edge_eV": 2.63, "share_on_the_guest": 0.19}, "film's_strain_energy_eV": 6.11, "atoms_within_3.6_Å_of_the_guest_xyz": "H 1.51 -0.38 0.09; H 0.97 -0.26 -1.20; H -0.07 1.29 -0.92; C -0.89 -0.78 -1.68; H -2.17 0.75 0.09; Si -0.99 -2.20 -0.43; N -0.51 1.56 1.86; H -1.77 -0.12 -1.74; Si 1.22 1.86 1.18; C 0.13 -2.30 1.26; H 1.27 2.60 -0.11; H 1.04 -2.66 0.76; Si -2.12 1.81 1.14; Si 1.11 -1.19 2.54; C 2.09 0.41 2.13; H 2.17 -1.48 -1.90"}, "hops": [{"top_eV": 3.31, "top_is": "the highest point of a pull or a band, as no saddle converged", "neighbours_at_the_top_Å": "H 1.57, H 1.60, N 2.02, Si 2.41, Si 2.41, C 2.54", "next_site_eV": 0.69, "neighbours_there_Å": "H 1.59, H 1.59, N 1.99, Si 2.27, C 2.31", "guest_moves_Å": 0.8, "film's_largest_move_Å": 2.1, "lesser_sites_passed": 3}, {"top_eV": 3.23, "top_is": "the highest point of a pull or a band, as no saddle converged", "neighbours_at_the_top_Å": "H 1.57, H 1.60, N 2.17, C 2.62", "next_site_eV": 2.17, "neighbours_there_Å": "H 1.60, H 1.66, H 1.78, Si 2.22, N 2.23, N 2.25", "guest_moves_Å": 2.0, "film's_largest_move_Å": 2.1}, {"top_eV": 3.09, "top_is": "the highest point of a pull or a band, as no saddle converged", "neighbours_at_the_top_Å": "H 1.57, H 1.63, H 1.74, N 2.08", "next_site_eV": 1.31, "neighbours_there_Å": "H 1.57, H 1.58, H 1.59, N 2.19, Si 2.29", "guest_moves_Å": 1.3, "film's_largest_move_Å": 1.6, "lesser_sites_passed": 1}, {"neighbours_at_the_top_Å": "H 1.56, H 1.56, H 1.58, C 2.06, H 2.29, Si 2.45, N 2.48, Si 2.52, C 2.62", "next_site_eV": 2.15, "neighbours_there_Å": "H 1.59, H 1.61, H 1.82, C 2.21, N 2.26, Si 2.29", "guest_moves_Å": 3.9, "film's_largest_move_Å": 4.6, "lesser_sites_passed": 5}, {"top_eV": 4.02, "neighbours_at_the_top_Å": "H 1.56, H 1.56, H 1.60, N 2.19, N 2.28, Si 2.52, Si 2.67, N 2.73", "next_site_eV": 2.01, "neighbours_there_Å": "H 1.58, H 1.59, N 2.30, N 2.32, N 2.35, N 2.47, Si 2.49, Si 2.63", "guest_moves_Å": 3.0, "film's_largest_move_Å": 5.3, "lesser_sites_passed": 5}, {"top_eV": 3.08, "top_is": "the highest point of a pull or a band, as no saddle converged", "neighbours_at_the_top_Å": "H 1.55, H 1.58, N 2.13, N 2.33", "next_site_eV": 1.5, "neighbours_there_Å": "H 1.56, H 1.60, C 2.21, N 2.29, N 2.36, N 2.46", "guest_moves_Å": 1.9, "film's_largest_move_Å": 2.2}], "film's_bonds_changed_at_the_end": {"broken": {"Si–H": 2, "Si–C": 1}, "made": {"Si–H": 2}}, "lasting_change_in_the_film_eV": 0.66}}, "cell 2": {"search": "6 paths that a learned potential proposed, 433 pulls (170 of them drawing together atoms of the film that had lost a bond) and 11 bands met 228 sites and 41 converged saddles, in 21,341 force calls, of which the last 7,279 gained little or nothing.", "barrier_eV": {"r²SCAN": 5.29, "r²SCAN+rVV10": 5.28, "PBEsol": 4.98, "HSE06": 5.34, "DD-PBE0": 5.35}, "r²SCAN": {"lowest_site": {"film's_bonds_changed": {"broken": {"Si–N": 2, "Si–C": 1, "Si–H": 1}}, "neighbours_Å": "H 1.64, N 2.13, N 2.22, Si 2.31, Si 2.35, Si 2.37, C 2.39", "guest's_Bader_charge_e": -0.58, "cell's_moment_μB": 0, "lowest_empty_level": {"over_the_film's_valence_edge_eV": 2.92, "share_on_the_guest": 0.3}, "film's_strain_energy_eV": 4.22, "atoms_within_3.6_Å_of_the_guest_xyz": "H 0.06 1.59 0.39; N -1.10 -0.52 -1.75; N 0.27 -2.20 0.04; Si -1.01 -0.58 1.99; Si 2.34 0.18 -0.13; Si -0.76 1.15 -1.92; C 1.82 -0.41 1.49; Si 1.12 -2.11 1.63; N 0.93 1.09 -2.58; N 2.48 -1.13 -1.29; H -1.83 2.11 1.37; N -2.33 -1.64 1.25; Si -1.47 -2.80 0.23; Si 1.50 -2.59 -1.18; Si 1.64 -0.58 -2.73; H -2.89 1.50 0.13; H 0.46 1.27 3.02; Si -1.09 -2.07 -2.54; C -0.12 -1.99 2.90"}, "highest_top": {"distance_from_the_lowest_site_Å": 6.4, "film's_bonds_changed_since_then": {"broken": {"Si–C": 1, "Si–N": 1}, "made": {"Si–N": 2, "Si–C": 1, "Si–H": 1}}, "neighbours_Å": "H 1.81, C 1.90, N 2.00, Si 2.24, Si 2.27, Si 2.70", "guest's_Bader_charge_e": -0.56, "cell's_moment_μB": 0, "highest_filled_level": {"over_the_film's_valence_edge_eV": 1.44, "share_on_the_guest": 0.32}, "lowest_empty_level": {"over_the_film's_valence_edge_eV": 2.99, "share_on_the_guest": 0.28}, "film's_strain_energy_eV": 4.76, "atoms_within_3.6_Å_of_the_guest_xyz": "H -0.35 -1.35 -1.15; C 0.94 0.20 1.64; N -1.90 -0.04 -0.61; Si 0.44 -1.88 1.13; Si -1.97 0.61 0.93; C 0.37 -1.19 -2.04; Si 1.95 1.50 0.66; Si 0.91 0.56 -2.48; H -0.71 2.08 -1.66; C 2.27 1.11 -1.32; N -0.27 1.78 -2.52; N 1.68 -2.73 0.20; H 2.96 0.27 -1.25; H -2.35 2.03 1.12; H -1.34 -3.14 0.04; Si 0.85 -0.47 3.29; Si -2.98 -1.11 -1.29; Si 1.30 -2.79 -1.55; N -2.80 -0.41 2.03; C -0.97 -3.20 1.07"}, "hops": [{"top_eV": 5.0, "neighbours_at_the_top_Å": "H 1.55, H 1.58, C 2.01, H 2.08, Si 2.26, N 2.65, Si 2.74", "next_site_eV": 3.42, "neighbours_there_Å": "H 1.59, H 1.94, C 2.11, C 2.12, Si 2.27, N 2.34", "guest_moves_Å": 3.4, "film's_largest_move_Å": 1.5, "lesser_sites_passed": 5}, {"top_eV": 5.0, "neighbours_at_the_top_Å": "H 1.73, N 1.97, H 2.03, Si 2.12, C 2.14", "next_site_eV": 3.37, "neighbours_there_Å": "H 1.78, C 2.15, C 2.21, Si 2.24, Si 2.44", "guest_moves_Å": 1.1, "film's_largest_move_Å": 1.7, "lesser_sites_passed": 4}, {"top_eV": 4.92, "neighbours_at_the_top_Å": "C 1.82, Si 2.26, Si 2.31", "next_site_eV": 2.35, "neighbours_there_Å": "C 1.87, N 2.12, Si 2.25, Si 2.31, N 2.54, N 2.67", "guest_moves_Å": 2.1, "film's_largest_move_Å": 1.6, "lesser_sites_passed": 4}, {"top_eV": 5.19, "neighbours_at_the_top_Å": "H 1.99, N 2.11, Si 2.17, C 2.26, N 2.28, Si 2.30, C 2.52", "next_site_eV": 2.59, "neighbours_there_Å": "H 1.57, N 2.02, C 2.12, C 2.24, Si 2.27, N 2.41, Si 2.55", "guest_moves_Å": 2.3, "film's_largest_move_Å": 1.6, "lesser_sites_passed": 4}, {"top_eV": 5.29, "neighbours_at_the_top_Å": "H 1.81, C 1.90, N 2.00, Si 2.24, Si 2.27, Si 2.70", "next_site_eV": 2.93, "neighbours_there_Å": "H 1.58, C 2.14, N 2.30, Si 2.31, Si 2.31", "guest_moves_Å": 4.1, "film's_largest_move_Å": 1.8, "lesser_sites_passed": 6}, {"top_eV": 4.94, "neighbours_at_the_top_Å": "H 1.52, H 1.61, N 2.17, Si 2.32, N 2.40", "next_site_eV": 4.66, "neighbours_there_Å": "H 1.56, H 1.58, C 2.31, Si 2.32, N 2.35, Si 2.62", "guest_moves_Å": 2.0, "film's_largest_move_Å": 3.5, "lesser_sites_passed": 5}], "film's_bonds_changed_at_the_end": {"broken": {"Si–H": 1, "C–H": 1}, "made": {"Si–N": 2, "Si–C": 1, "Si–H": 1}}, "lasting_change_in_the_film_eV": 1.84}}}, "doubts": ["Some of these results are doubtful; see the notes after them."], "notes_on_the_results": {"doubts": ["At the lowest site in cell 1, the guest binds to or undoes a flaw of the cell's own (C with 5 bonds, N with 2 bonds), which may hold some of the charge, and may be rarer in a real film.", "At the lowest site in cell 2, the guest binds to or undoes a flaw of the cell's own (N with 4 bonds, Si with 5 bonds), which may hold some of the charge, and may be rarer in a real film.", "In cell 2 the guest leaves the film damaged, so a lower way probably exists, which may be a collective one.", "In the single step over the highest top in cell 2, one of the film's atoms moves 1.5 Å, and the guest only 0.3 Å. That may be what frees the guest, or a lower chain may avoid it."]}, "run_times": ["further relaxations at one charge, in r²SCAN at the searches' cutoff, in our DFT code, 2 runs (133 atoms): 67 to 76 s each on one H100.", "a stretch of the search for hops, in r²SCAN at the searches' cutoff, in our DFT code, 5 runs (133 atoms): 430 to 3,091 s each on one H100.", "searches for saddles and their ends with a learned potential, and not DFT, 4 runs (133 atoms): 334 to 815 s each on one shared H100.", "saddles from proposed paths, in r²SCAN at the searches' cutoff, in our DFT code, 2 runs (133 atoms): 233 to 236 s each on one H100.", "bands that could complete a lower chain, in r²SCAN at the searches' cutoff, in our DFT code (133 atoms): 83 s on one H100.", "single points in r²SCAN, with the search for lower states, in our DFT code, 8 runs (132 to 133 atoms): 127 to 1,052 s each on 8 vCPUs (AMD EPYC 9755).", "single points in r²SCAN, then r²SCAN+rVV10, then PBEsol, with the search for lower states, in our DFT code, 6 runs (133 atoms): 153 to 594 s each on 8 vCPUs (AMD EPYC 9755).", "single points in HSE06, then DD-PBE0, with the search for lower states, in our DFT code, 6 runs (133 atoms): 30 to 56 s each on one H100.", "relaxations of the film with the guest taken out, in r²SCAN at the searches' cutoff, in our DFT code, 2 runs (132 atoms): 349 to 660 s each on 4 vCPUs (AMD EPYC 9755)."]}